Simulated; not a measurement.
{"formula": "Sc11Ni4In9", "space_group": "Cmmm", "property": "orbital make-up of the electronic states", "method": {"name": "r²SCAN, with Löwdin's projections of the states", "program": "our DFT code", "known_error": "In our tests on 61 crystals, our DFT code and VASP agreed within 0.05 eV on a centre and 1 point on a share nine times in ten, but another choice of orbitals often changes a share by 10 to 60% of itself, and typically moves a centre by 0.1 eV, or by 0.3 for an early metal's d and 0.7 for a metal's p."}, "notes": ["Our DFT code projects the states on free atoms' orbitals, made orthogonal by Löwdin's method, and our own script averages over energy, so counts and shares are approximate.", "A shell's centre is the mean energy of the middle 80% of its filled states, over all its element's atoms, and its marks are the means around their 10% and 90% points. Its count includes its share of the bonds, so a formally empty shell has one too.", "Energies are from the Fermi level, and states are counted down to −12 eV, or −17 for Sc 3d, In 5s and In 5p. A shell may have gaps between its marks, so its centre is a mean and needn't be a level. Weight in a distant band can pull a mark far out, and the centre too.", "Densities of states are of both spins, and are converged to about 5%, except beside narrow peaks and in dips. Those at the Fermi level are averaged over about 0.1 eV, so beside a steep edge they take in its tail.", "The rest of the states lies in shells that aren't named, such as most elements' outer s, or in no orbital, as between the atoms. Most metals' empty p shells aren't projected on, so their neighbours' counts and shares take in part of that weight.", "The d shell of Sc is wide enough to take in part of the neighbours' states, so its weight in the filled states and at the Fermi level can be too high.", "These states are calculated without spin–orbit coupling, which would split In 5p."], "caution": "The crystal's structure or ground state is in some doubt; see the notes after the results.", "values": {"filled_shells": {"Sc 3d": {"electrons_per_atom": 1.9, "centre_eV": -1.79, "lower_mark_eV": -4.6, "upper_mark_eV": -0.3}, "Ni 3d": {"electrons_per_atom": 8.9, "centre_eV": -2.13, "lower_mark_eV": -2.8, "upper_mark_eV": -1.3}, "In 5s": {"electrons_per_atom": 1.2, "centre_eV": -6.1, "lower_mark_eV": -8.1, "upper_mark_eV": -2.9}, "In 5p": {"electrons_per_atom": 2.5, "centre_eV": -2.62, "lower_mark_eV": -6.0, "upper_mark_eV": -0.8}}, "states_at_the_fermi_level_per_eV_per_atom": 0.47, "mean_states_per_eV_per_atom_in_ranges_from_the_fermi_level": {"−1.5 to 0 eV": 0.64, "−0.3 to 0 eV": 0.53, "0 to 0.3 eV": 0.51, "0 to 1.5 eV": 0.76}, "shares_at_the_fermi_level_percent": {"Sc 3d": 61, "In 5p": 18, "Ni 3d": 9, "In 5s": 2, "the rest": 11}, "states_at_the_fermi_level_per_eV_per_atom_of_its_element": {"Sc 3d": 0.63, "Ni 3d": 0.25, "In 5s": 0.024, "In 5p": 0.22}}, "structure": {"cell": {"a": 13.797, "b": 20.658, "c": 3.368}, "sites": [["Sc", "2a", 0, 0, 0], ["Sc", "4g", 0.3125, 0, 0], ["Sc", "4i", 0, 0.1578, 0], ["Sc", "4i", 0, 0.3736, 0], ["Sc", "8p", 0.2489, 0.1686, 0], ["Ni", "8q", 0.1504, 0.3989, 0.5], ["In", "2c", 0.5, 0, 0.5], ["In", "8q", 0.1073, 0.2611, 0.5], ["In", "8q", 0.1477, 0.0723, 0.5]], "relaxed_in": "r²SCAN", "starting_structure": "a calculated one from the Alexandria database"}, "ground_state": {"method": "r²SCAN", "program": "our DFT code", "energy_above_hull_meV_per_atom": 2, "magnetic_order": "ferromagnetic", "kind_of_order_is_decided_in_this_method": false}, "notes_on_the_results": {"notes": ["Within 1.5 eV of the Fermi level the density of states, per eV and atom and averaged over about 0.1 eV, is highest (1.20) at the upper end of that range. Within 1.5 eV of the Fermi level it is lowest (0.44) at −0.50 eV.", "The remaining notes are on the crystal's structure and ground state.", "The magnetic order is undecided, since the lowest states are too close to rank with confidence. DFT often gives a metal weak moments that the real one lacks, so this one's may not be real."]}, "run_times": {"this_property": ["Our DFT code, r²SCAN single point with density of states (24 atoms, 99 k-points, 720-point k-mesh for the density of states, spin-polarised): 3.5 min on 16 vCPUs (AMD EPYC)."]}}